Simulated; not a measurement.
{"property": "migration barrier of a dopant or an impurity", "host": "Nb", "host_structure": "bcc", "guest": "O", "defect": "interstitial O", "definition": "The highest point of the lowest path that was found on which the guest can travel without end in at least one direction, counted from the defect's lowest form (a form is a relaxed local minimum). As for diffusion in equilibrium, the path needn't pass through that form, though a guest that starts there has to get out of it first. The guest may take a host atom's site while that atom stays beside it (within 3.3 Å for the lowest form, unless the path has a lower one, and about 4.7 Å on the way). It leaves out the energy to form the defect, and any trapping at others.", "method": "Plane-wave PAW DFT in our DFT code, on the host's r²SCAN lattice, with the supercell fixed and all atoms free. Forms were relaxed from many starts and joined by climbing-image elastic bands, in r²SCAN at 420 eV, in 128 sites with 2×2×2 k-points. In all it took 10 relaxations and 7 bands in r²SCAN. r²SCAN's barrier is from single points on the deciding structures, at 520 eV with 4×4×4 k-points. It has no spin polarisation. There is no zero-point, thermal, spin–orbit or added dispersion term.", "known_errors": "r²SCAN missed 13 measured barriers of H, C, N and O in elemental metals by 0.18 eV on average (at worst 0.60 too high). No compound was checked. The search can miss a lower form or path. A second one, with other random starts and twice the effort, moved 3 of 97 barriers by over 0.1 eV. VASP, on the same structures, came within 0.02 eV of 18 r²SCAN barriers of closed-shell defects in hosts with a gap, on average, and 0.11 at worst.", "migration_barrier_eV": {"r2SCAN": 1.12}, "r2SCAN_barrier_is_for_travel": "in all three dimensions", "directions": {"about": "These are r²SCAN's as relaxed, and those by extent count from form A. Directions and planes are in the conventional cell, and stand for their equivalents, which together may span more dimensions than one path does. All but the lowest had a lighter search, and so are upper bounds.", "r2SCAN_barriers_by_extent_of_travel_eV": {"in all three dimensions": 1.15}}, "path": {"about": "Structures and energies here are r²SCAN's as relaxed, before the final single points, and energies count from form A. A letter stands for all of a form's copies by symmetry, and a hop may be taken either way. Up to five of the lowest forms are listed, with those on the path. Other atoms than those named may lie well off their sites.", "forms": {"A": {"r2SCAN_energy_eV": 0.0, "is": "O between the sites. Nearest to the guest are 6 Nb at 2.06 to 2.26 Å."}}, "hops": [{"hop": 1, "between": ["A", "A"], "largest_moves": "O by 1.6 Å", "r2SCAN_energies_along_it_eV": [0.0, 0.39, 1.15, 0.86, 0.38, 0.0], "is_the_highest": true}], "a_sequence_of_hops_that_repeats": [1], "at_the_highest_saddle": "Nearest to the guest are 4 Nb at 2.04 Å."}, "r2SCAN_as_relaxed_by_sites_in_the_supercell_eV": {"128": 1.16}, "structures": {"about": "The cells are the host's r²SCAN ones. The atoms are those within 4.5 Å of the guest, in Å from it, as r²SCAN relaxed them. The saddle needn't lie beside the lowest form.", "space_group": "Im-3m (229)", "conventional_cell_ang": [[3.303, 0.0, 0.0], [0.0, 3.303, 0.0], [0.0, 0.0, 3.303]], "supercell_ang": [[0.0, 13.213, 0.0], [13.213, 0.0, 0.0], [0.0, 0.0, -13.213]], "lowest_form": ["O 0.00 0.00 0.00", "Nb 0.00 2.06 0.00", "Nb 0.00 -2.06 0.00", "Nb 1.59 0.00 -1.59", "Nb -1.59 0.00 -1.59", "Nb 1.59 0.00 1.60", "Nb -1.60 0.00 1.60", "Nb 0.00 1.66 -3.31", "Nb 0.00 -1.66 -3.31", "Nb 3.31 -1.66 0.00", "Nb 3.31 1.66 0.00", "Nb -3.31 1.66 0.00", "Nb -3.31 -1.66 0.00", "Nb 0.00 -1.66 3.31", "Nb 0.00 1.66 3.31", "Nb 1.69 3.37 -1.69", "Nb -1.69 3.37 -1.69", "Nb 1.69 -3.37 -1.69", "Nb -1.69 -3.37 -1.69", "Nb 1.69 3.37 1.69", "Nb 1.69 -3.37 1.69", "Nb -1.69 3.37 1.69", "Nb -1.69 -3.37 1.69"], "highest_saddle": ["O 0.00 0.00 0.00", "Nb 0.00 1.84 0.88", "Nb -1.84 0.00 -0.88", "Nb 0.00 -1.84 0.88", "Nb 1.84 0.00 -0.88", "Nb -1.71 0.00 2.53", "Nb 0.00 1.71 -2.53", "Nb 0.00 -1.72 -2.53", "Nb 1.72 0.00 2.53", "Nb -3.33 -1.66 0.83", "Nb -3.33 1.66 0.83", "Nb 1.66 3.33 -0.83", "Nb -1.66 3.33 -0.83", "Nb -1.65 -3.33 -0.83", "Nb 1.66 -3.33 -0.83", "Nb 3.33 1.66 0.83", "Nb 3.33 -1.66 0.83", "Nb 0.00 1.66 4.12", "Nb -1.66 0.00 -4.12", "Nb 0.00 -1.66 4.12", "Nb 1.66 0.00 -4.12"]}, "warnings_in_any_run_including_those_set_aside": {"cutoff_below_recommended": "The cutoff of 420 eV is below the recommended 500 eV."}, "run_times": ["a stretch of the search, which is many r²SCAN relaxations and elastic bands, in our DFT code (129 atoms): 5,815 s on 32 vCPUs (AMD EPYC).", "r²SCAN single point, at the higher cutoff and on the finer mesh, in our DFT code, 2 runs (129 atoms): 115 to 482 s each on 16 vCPUs (AMD EPYC).", "r²SCAN single point, at the higher cutoff and on the finer mesh, in our DFT code (129 atoms): 481 s on 32 vCPUs (AMD EPYC)."]}